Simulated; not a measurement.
{"formula": "LiGdCl4", "space_group": "I4_1/a", "property": "surface energy and band edges", "of": {"face": "(1 1 2)", "termination": "half a plane of Cl, with Cl at 1.20 Å, half a plane of Cl at 1.64 Å and Cl at 2.48 Å beneath it as cut"}, "method": {"name": "r²SCAN on a slab, with HSE06 for the band edges that are marked so", "program": "dft", "known_error": "Magnets with a gap are untested, and on ten faces of other crystals ionisation energies were on average 0.8 eV too low in r²SCAN and 0.4 eV off in HSE06, and up to 1.7 and 1.1 too low."}, "notes": ["The slab was started in the crystal's magnetic order, and no other was tried at the face.", "The band edges are the crystal's own, and leave out the face's states in the gap.", "The moments are sizes, for each element's outermost atoms, however deep those lie. Each is within a sphere whose radius is about 0.4 of its atom's shortest bond, so a change in that bond at the face changes the value by that alone.", "The cut isn't flat, but goes round some atoms.", "The cut breaks 5.4 Gd–Cl (2.87 Å) and 5.4 Li–Cl (2.38 Å) bonds per nm², for the two new faces together.", "The slab's atoms weren't shaken in DFT, so any distortion that orders the orbitals at the face may have been missed. In our tests with a U on six faces whose ions have a choice of orbitals, shaking lowered two surface energies, by 12 and 23%.", "The slab is bare and stoichiometric. A learned potential (PET-OMat, with Tb for Gd) chose its cut and starting positions, from which r²SCAN relaxed it, with its middle held. A reconstruction may have been missed.", "The remaining notes are on the crystal's structure and ground state.", "The gap of a halide in r²SCAN is typically 25 to 35% too narrow, by our tests.", "r²SCAN can choose the wrong magnetic order, or give one to a crystal that really has none."], "caution": "Some of these results are doubtful; see the notes after them.", "values": {"surface_energy_J_per_m2": 0.26, "ionisation_energy_eV": 8.45, "electron_affinity_eV": 4.9, "ionisation_energy_hse06_eV": 9.08, "electron_affinity_hse06_eV": 3.28, "gap_at_face_eV": 3.07, "filled_surface_states_above_valence_top_eV": 0.48, "tensile_surface_stress_averaged_over_directions_N_per_m": 0.8, "outer_atoms_move_out_from_slab_middle_A": {"Cl": -0.74}, "moment_within_spheres_of_topmost_atoms_μB": {"Gd": 6.94}, "their_moment_within_spheres_in_the_crystal_μB": {"Gd": 6.97}}, "structure": {"origin_choice": 2, "cell": {"a": 6.465, "c": 13.201}, "sites": [["Li", "4a", 0, 0.25, 0.125], ["Gd", "4b", 0, 0.25, 0.625], ["Cl", "16f", 0.1702, 0.0322, 0.7952]], "relaxed_in": "r²SCAN", "starting_structure": "a measured one from the Crystallography Open Database", "slab": {"atoms": 60, "thickness_A": 18.8, "surface_cell": {"a": 8.03, "b": 9.14, "gamma": 90.0}}}, "ground_state": {"method": "r²SCAN", "program": "dft", "energy_above_hull_meV_per_atom": 1, "magnetic_order": "ferromagnetic", "kind_of_order_is_decided_in_this_method": false}, "notes_on_the_results": {"notes": ["Relaxing forms new Li–Cl bonds of 2.55 Å in place of severed ones.", "It moves Cl atoms by up to 1.7 Å, so the values are of a face that has rearranged, and may no longer end as it was cut.", "Another cut of this face gives 0.25 J/m².", "The remaining notes are on the crystal's structure and ground state.", "Learned potentials relaxed some other structures of this formula and put them higher, and DFT didn't calculate them, so one may still be lower.", "The magnetic order is undecided, since the lowest states are too close to rank with confidence."]}, "run_times": {"this_property": ["The learned potential PET-OMat, first guess at the structure, which DFT may not use (12 atoms): 10 s on 4 vCPUs (AMD EPYC).", "The learned potential PET-OMat, screening and relaxations of candidate slabs, 4 runs (at most 96 atoms): from 37 s (1 face) to 6.3 min (12 faces) on 16 vCPUs (AMD EPYC), summing to 12 min.", "r²SCAN relaxation in a fixed cell, 10 runs (spin-polarised, cell with vacuum): from 21 s (24 atoms, 9 k-points, 4 steps) to 82 s (72 atoms, 4 k-points, 6 steps) on 16 vCPUs (AMD EPYC), summing to 8.3 min.", "r²SCAN single point, 14 runs (spin-polarised): from 12 s (24 atoms, 30 k-points) to 64 s (60 atoms, 9 k-points, cell with vacuum) on 16 vCPUs (AMD EPYC), summing to 7.6 min.", "r²SCAN single point, 5 runs (spin-polarised): from 16 s (12 atoms, 4×4×4 k-mesh) to 35 s (24 atoms, 4 k-points, cell with vacuum) on 4 vCPUs (AMD EPYC), summing to 2.3 min.", "r²SCAN single point with band energies, 5 runs (spin-polarised, cell with vacuum): from 60 s (36 atoms, 12 k-points, bands at 20 k-points) to 2.3 min (72 atoms, 6 k-points, bands at 17 k-points) on 16 vCPUs (AMD EPYC), summing to 8.0 min.", "r²SCAN single point with band energies, 2 runs (12 atoms, bands at 1 k-point, spin-polarised): 11 s (16 k-points) and 12 s (32 k-points) on 4 vCPUs (AMD EPYC).", "HSE06 single point with band energies (12 atoms, 16 k-points, bands at 3 k-points, spin-polarised): 19 s on 16 vCPUs (AMD EPYC).", "HSE06 single point, 5 runs (spin-polarised, cell with vacuum): from 45 s (24 atoms, 4 k-points) to 1.9 min (36 atoms, 4 k-points) on 16 vCPUs (AMD EPYC), summing to 6.6 min.", "Together these used 12 vCPU-hours.", "These runs were for 5 cuts of its faces together."]}}